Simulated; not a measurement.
{"formula": "PbNiMo2O8", "space_group": "P-3m1", "property": "orbital make-up of the electronic states", "method": {"name": "r²SCAN+U (U = 2.4 eV on Ni and 2.7 eV on Mo), with Löwdin's projections of the states", "program": "our DFT code", "known_error": "In our tests on eleven compounds of Cr to Ni, VASP's U, which acts on other orbitals than our DFT code's, gave the d states 1 to 9 points more of the valence edge, in one made the lowest empty state another band's, and moved the d states' centre up by up to 0.4 eV and the anion's p down by up to 0.6 in the five where those were compared, while another choice of orbitals often changes a share by 10 to 60% of itself."}, "notes": ["Our DFT code projects the states on free atoms' orbitals, made orthogonal by Löwdin's method, and our own script averages over energy, so counts and shares are approximate.", "A shell's centre is the mean energy of the middle 80% of its filled states, over all its element's atoms, and its marks are the means around their 10% and 90% points. Its count includes its share of the bonds, so a formally empty shell has one too.", "What a shell has below the lowest energy that is counted, as in the 2s bands of N, O and F, is left out, so its count can be short.", "Energies are from the valence-band top, and states are counted down to −12 eV, or −17 for Pb 6s. A shell may have gaps between its marks, so its centre is a mean and needn't be a level. Weight in a distant band can pull a mark far out, and the centre too.", "The U lowers the filled states of the shell that it acts on and raises the empty ones, so these figures depend on its size.", "The shares of the highest filled and the lowest empty state are means over any states that are degenerate with them. Those within 0.3 eV can differ, since a flatter band nearby can outweigh that state.", "The rest of the states lies in shells that aren't named, such as most elements' outer s, or in no orbital, as between the atoms. Most metals' empty p shells aren't projected on, so their neighbours' counts and shares take in part of that weight.", "These states are calculated without spin–orbit coupling, which would split Pb 6p.", "The remaining notes are on the crystal's structure and ground state.", "In our tests on oxides of divalent Mn or Ni, the gap in r²SCAN with a U was mostly too narrow, by up to 1.8 eV.", "With spin–orbit coupling a gap in r²SCAN+U is usually too narrow, so it needn't be nearer the real one than the gap without.", "r²SCAN+U can choose the wrong magnetic order, or give one to a crystal that really has none."], "caution": "The crystal's structure or ground state is in some doubt; see the notes after the results.", "structure": {"cell": {"a": 5.724, "c": 6.632}, "sites": [["Pb", "1a", 0, 0, 0], ["Ni", "1b", 0, 0, 0.5], ["Mo", "2d", "1/3", "2/3", 0.2326], ["O", "2d", "1/3", "2/3", 0.9709], ["O", "6i", 0.1616, 0.8384, 0.3105]], "relaxed_in": "r²SCAN+U (U = 2.4 eV on Ni and 2.7 eV on Mo)", "starting_structure": "a calculated one from the Alexandria database"}, "values": {"filled_shells": {"Pb 6s": {"electrons_per_atom": 1.9, "centre_eV": -5.41, "lower_mark_eV": -7.0, "upper_mark_eV": -0.9}, "Pb 6p": {"electrons_per_atom": 0.7, "centre_eV": -3.33, "lower_mark_eV": -5.0, "upper_mark_eV": -1.1}, "Ni 3d": {"electrons_per_atom": 8.1, "centre_eV": -2.09, "lower_mark_eV": -4.9, "upper_mark_eV": -0.4}, "Mo 4d": {"electrons_per_atom": 3.4, "centre_eV": -3.85, "lower_mark_eV": -5.1, "upper_mark_eV": -2.3}, "O 2p": {"electrons_per_atom": 4.8, "centre_eV": -2.32, "lower_mark_eV": -4.7, "upper_mark_eV": -0.6}}, "shares_within_0.3_eV_of_the_valence_band_top_percent": {"O 2p": 66, "Ni 3d": 24, "Pb 6s": 5, "Mo 4d": 2, "the rest": 3}, "shares_within_0.3_eV_of_the_conduction_band_bottom_percent": {"Mo 4d": 45, "Pb 6p": 27, "O 2p": 17, "Ni 3d": 6, "the rest": 4}, "shares_of_the_highest_filled_state_percent": {"O 2p": 52, "Ni 3d": 34, "Pb 6s": 8, "the rest": 6}, "shares_of_the_lowest_empty_state_percent": {"Mo 4d": 47, "Pb 6p": 28, "O 2p": 15, "Ni 3d": 7, "the rest": 3}, "other_spins_edge_below_the_valence_band_top_eV": 0.14, "other_spins_edge_above_the_conduction_band_bottom_eV": 0.05, "top_and_bottom_have_opposite_spins": false}, "ground_state": {"method": "r²SCAN+U", "program": "our DFT code", "energy_above_hull_meV_per_atom": 53, "magnetic_order": "ferromagnetic", "kind_of_order_is_decided_in_this_method": false}, "notes_on_the_results": {"notes": ["The remaining notes are on the crystal's structure and ground state.", "The magnetic order is undecided, since the lowest states are too close to rank with confidence.", "The gap depends on the order: in r²SCAN+U and on the same k-points, another state, with opposed spins and no net moment, has a gap that is 0.09 eV wider."]}, "run_times": {"this_property": ["Our DFT code, r²SCAN+U single point with density of states (12 atoms, 100 k-points, 1,089-point k-mesh for the density of states, spin-polarised): 27 s on 16 vCPUs (Intel Xeon)."]}}